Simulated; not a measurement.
{"formula": "Ti2Pt9Zn", "space_group": "P4/mmm", "property": "optical response and colour of a metal", "method": {"name": "r²SCAN", "program": "dft", "known_error": "In our tests on 21 metals, its reflectance near 633 nm missed the measured one by 4 percentage points in the median, but by 19 to 28 in copper, TiN and AuAl₂, and in an earlier test by 38 in VN."}, "notes": ["The spectrum is that of independent particles, without local fields or spin–orbit coupling. The free electrons' damping isn't calculated, but taken as 0.1 eV. The transitions between bands are smeared by 0.1 eV, and their lifetimes, which would smooth peaks and dips, are left out.", "A reflectance is a flat surface's at normal incidence, and the colour is that of its mirror reflection in daylight. They and ε are means over polarisations. The film is free-standing and has that mean ε, and the sunlight is AM1.5G. The sphere is far smaller than the wavelength, and a value for a range is a mean over photon energy. The dip is the lowest clear local minimum from 390 to 750 nm, and its place is only rough.", "The lowest plasmon is taken as the first energy at which ε₁ rises through zero with an ε₂ under 2, or under 5 if that zero is sharp. The strongest peak of energy loss can lie far higher. Over 8 eV ε₁ often grazes zero, so the plasmon can be many eV wide, and another zero could have counted. Its energy hasn't been tested against measurement."], "structure": {"cell": {"a": 3.914, "c": 11.699}, "sites": [["Ti", "2g", 0, 0, 0.3272], ["Pt", "1c", 0.5, 0.5, 0], ["Pt", "2e", 0, 0.5, 0.5], ["Pt", "2h", 0.5, 0.5, 0.3342], ["Pt", "4i", 0, 0.5, 0.169], ["Zn", "1a", 0, 0, 0]], "relaxed_in": "r²SCAN", "starting_structure": "a calculated one from the Alexandria database"}, "values": {"unscreened_plasma_energy_of_free_electrons_eV": 3.61, "least_unscreened_plasma_energy_over_polarisations_eV": 3.51, "polarisation_of_plasmon_and_onset": "none, as they are those of the mean ε", "lowest_plasmon_eV": 21.71, "interband_onset_eV": null, "reflectance_percent": {"450 nm": 63, "550 nm": 65, "633 nm": 62, "650 nm": 62}, "permittivity_at_633_nm": {"ε1": 15, "ε2": 45}, "dip_in_reflectance": {"wavelength_nm": 720, "reflectance_percent": 59}, "interband_ε2": {"0.5 eV": 23, "0.75 eV": 30, "1 eV": 42, "1.25 eV": 46, "1.5 eV": 39, "2 eV": 46, "3 eV": 29, "5 eV": 6.1}, "colour_CIELAB": {"L*": 84, "a*": -2, "b*": 1, "C*": 3}, "sunlight_absorbed_by_an_opaque_piece_percent": 38, "daylight_through_a_10_nm_film_percent": 8, "width_of_hyperbolic_range_eV": 0.0, "absorption_of_a_small_sphere_in_water_um2_per_um3": {"400 to 700 nm": 7.3, "700 to 1350 nm": 2.7}, "mean_interband_ε2_from_800_to_2500_nm": 37}, "ground_state": {"method": "r²SCAN", "program": "dft", "energy_above_hull_meV_per_atom": 0, "magnetic_order": "none"}, "notes_on_the_results": {"notes": ["The free electrons' plasma energy is 3.61 eV (3.7 across c and 3.5 along c). The mean ε₁ first rises through zero at 0.50 eV, but with an ε₂ of 33 that is too damped to count as a plasmon. The lowest zero that is sharp, or has little loss, is the plasmon at 21.71 eV.", "Up to 8 eV, the mean ε₂ of the transitions between bands has local peaks of 49 at 1.2 eV and 46 at 2.1 eV. It is already over 1 at 0.3 eV, the lowest energy that is looked at, so no onset is given. A clear window, in which it stays under 1 just above the plasmon, is looked for only where the plasmon lies under 5 eV.", "The absorption of a small sphere of it in water has no strong, clear peak between 0.5 and 5 eV, but rises to 87 μm² per μm³ by 5 eV. The sphere's plasmon needs ε₁ near −3.5 and a small ε₂.", "From 2.24 eV to 2.29 eV, ε₁ is negative for one polarisation and positive for another. But to count as hyperbolic it has to be larger in size than ε₂ in both, and no such range is 0.05 eV wide. Within that stretch it comes nearest at 2.27 eV, where ε is −1.5 + 45i across c and 1.1 + 42i along c."]}, "run_times": {"this_property": ["r²SCAN single point with independent-particle optics (12 atoms, 324 k-points, 162-point k-mesh for the optics, 210 bands, k·p interpolation between the k-points): 2.8 min on 4 vCPUs (AMD EPYC)."]}}